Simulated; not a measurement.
{"formula": "K2NaGaAs2", "space_group": "Ibam", "property": "band gap", "method": {"name": "HSE06, without phonons or spin–orbit coupling, but for the values that name the coupling", "program": "dft", "known_error": "In our tests on 150 semiconductors to which it gave 1 to 4 eV, HSE06 missed the measured gap by 0.3 eV on average, and was up to about 1 eV too narrow in ionic ones."}, "values": {"band_gap_eV": 1.7, "gap_type": "direct", "valence_top_at": "Γ", "conduction_bottom_at": "Γ", "least_direct_gap_eV": 1.7, "band_gap_with_spin_orbit_eV": 1.66}, "structure": {"cell": {"a": 6.671, "b": 14.743, "c": 6.535}, "sites": [["K", "8j", 0.2401, 0.1727, 0], ["Na", "4a", 0, 0, 0.25], ["Ga", "4b", 0.5, 0, 0.25], ["As", "8j", 0.2032, 0.4046, 0]], "relaxed_in": "r²SCAN+rVV10", "starting_structure": "a measured one from the Crystallography Open Database"}, "ground_state": {"method": "r²SCAN+rVV10", "program": "dft", "energy_above_hull_meV_per_atom": 0, "band_gap_eV": 1.44, "magnetic_order": "none"}, "notes_on_the_results": {"notes": ["The gap with spin–orbit coupling is HSE06's, less the 0.04 eV that the coupling takes from the gap in r²SCAN on this structure."]}, "run_times": {"this_property": ["HSE06 single point with band energies (12 atoms, 48 k-points, bands at 6 k-points): 28 s on 16 vCPUs (AMD EPYC).", "r²SCAN single point, 2 runs (12 atoms): 12 s (32 k-points) and 17 s (128 k-points) on 4 vCPUs (AMD EPYC).", "r²SCAN single point with band energies (12 atoms, 32 k-points, bands at 60 k-points): 8 s on 16 vCPUs (AMD EPYC).", "r²SCAN single point with band energies (12 atoms, 32 k-points, bands at 19 k-points): 10 s on 4 vCPUs (AMD EPYC).", "r²SCAN+SOC single point with band energies (12 atoms, 32 k-points, with a search for the band edges over many further k-points): 21 s on 16 vCPUs (AMD EPYC).", "Together these used 18 vCPU-minutes.", "Of these, the runs added for a study of the band edges with spin–orbit coupling (methods run: r²SCAN, r²SCAN+SOC) used 10 vCPU-minutes.", "A calculation may also rest on runs that weren't added for it."]}}